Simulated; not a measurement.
{"formula": "Ta2Nb3W", "space_group": "Cmmm", "property": "relaxed structure and formation energy", "method": {"name": "r²SCAN", "program": "dft", "known_error": "On alloys and other crystals with few anions or none in our tests, it missed measured formation enthalpies by 0.05 eV per atom and volumes by 1.5% on average. Its competing phases and elements may have used any of our builds. Put on one zero, their energies agreed within 0.13 meV per atom in nine of ten, but about one magnetic run in fifty ended in another state."}, "notes": ["A learned potential took the relaxation's first steps, and DFT finished it. No distortion of lower symmetry was looked for, except any that an order of spins or orbitals brings, so the crystal may be unstable against one.", "The values with spin–orbit coupling rest on a further run, with no atom moved. All the others leave it out.", "The hull is built from a list of measured and predicted phases of these elements, in the same method. Most of those were relaxed by a learned potential and then loosely by DFT, which in a few left the potential's cell as it was.", "In our tests the cohesive energies of 22 transition metals missed by 0.4 eV per atom on average, and a compound carries its elements' errors in proportion.", "The states at the Fermi level are averaged over about 0.1 eV.", "A label such as Ta1 counts that element's sites, in the structure's order.", "The formation energy is relative to bcc Ta, bcc Nb and bcc W.", "Our list of phases has no other structure of this formula, so none was compared."], "structure": {"cell": {"a": 4.628, "b": 13.885, "c": 6.58}, "sites": [["Ta", "2a", 0, 0, 0], ["Ta", "2d", 0, 0, 0.5], ["Ta", "4i", 0, 0.3337, 0], ["Nb", "4l", 0, 0.5, 0.2549], ["Nb", "8n", 0, 0.169, 0.2567], ["W", "4j", 0, 0.334, 0.5]], "relaxed_in": "r²SCAN", "before_relaxation": {"source": "a calculated one from the Alexandria database", "space_group": "Cmmm", "cell": {"a": 4.658, "b": 13.967, "c": 6.576}, "sites": [["Ta", "2a", 0, 0, 0], ["Ta", "2d", 0, 0, 0.5], ["Ta", "4i", 0, 0.3337, 0], ["Nb", "4l", 0, 0.5, 0.2542], ["Nb", "8n", 0, 0.1687, 0.2559], ["W", "4j", 0, 0.334, 0.5]]}}, "values": {"formation_energy_eV_per_atom": -0.005, "energy_above_hull_meV_per_atom": 34, "cohesive_energy_eV_per_atom": 7.2, "band_gap_eV": 0.0, "states_at_fermi_level_per_eV_per_atom": 1.16, "unenhanced_sommerfeld_coefficient_mJ_per_K2_per_mol_of_atoms": 2.74, "density_g_per_cm3": 12.95, "volume_Å3_per_atom": 17.62, "magnetic_order": "none", "formation_energy_with_spin_orbit_eV_per_atom": -0.002, "band_gap_with_spin_orbit_eV": 0.0, "states_at_fermi_level_with_spin_orbit_per_eV_per_atom": 1.2, "dimensions_of_bonding": 3, "is_polar": false, "nearest_neighbours_Å": {"Nb–W": 2.8, "Ta–Nb": 2.82}, "neighbours": {"Ta1": "8 Nb (4 at 2.86 and 4 at 2.89 Å) and 6 Ta (4 at 3.27 and 2 at 3.29 Å)", "Ta2": "8 Nb (4 at 2.82 and 4 at 2.84 Å), 4 W at 3.27 Å and 2 Ta at 3.29 Å", "Ta3": "8 Nb (2 at 2.84, 2 at 2.85 and 4 at 2.87 Å), 4 Ta (2 at 3.27 and 2 at 3.28 Å) and 2 W at 3.29 Å", "Nb1": "2 W at 2.81 Å, 6 Ta (2 at 2.82, 2 at 2.85 and 2 at 2.86 Å) and 6 Nb (1 at 3.23, 4 at 3.30 and 1 at 3.35 Å)", "Nb2": "3 W (1 at 2.80 and 2 at 2.81 Å), 5 Ta (2 at 2.84, 2 at 2.87 and 1 at 2.89 Å) and 6 Nb at 3.20 to 3.38 Å", "W": "8 Nb (2 at 2.80 and 6 at 2.81 Å), 4 Ta (2 at 3.27 and 2 at 3.29 Å) and 2 W at 3.29 Å"}, "lowest_mixture_of_other_formulas": [{"formula": "Ta2W", "space_group": "I4/mmm", "share_of_atoms": 0.5, "formation_energy_eV_per_atom": -0.079, "structure_is_from": "Alexandria"}, {"formula": "Nb", "share_of_atoms": 0.5}], "energy_above_that_mixture_meV_per_atom": 34}, "notes_on_the_results": {"notes": ["No lower state came from starting with parallel or opposed spins."]}, "run_times": {"relaxation_and_ground_state": ["The learned potential PET-MAD, first guess at the structure, which DFT may not use (12 atoms): 15 s on 4 vCPUs (AMD EPYC).", "r²SCAN single point, 16 runs (12 atoms): from 13 s (160 k-points, light settings) to 31 s (160 k-points, spin-polarised, light settings) on 4 vCPUs (AMD EPYC), summing to 6.0 min.", "r²SCAN single point, 5 runs: from 15 s (12 atoms, 160 k-points, spin-polarised, light settings) to 33 s (24 atoms, 96 k-points, spin-polarised, light settings) on 16 vCPUs (AMD EPYC), summing to 1.9 min.", "r²SCAN relaxation, 2 runs (12 atoms): 12 s (200 k-points, 6 steps) and 22 s (432 k-points, 5 steps) on 16 vCPUs (AMD EPYC).", "r²SCAN single point with band energies (12 atoms, 192 k-points, bands at 188 k-points): 21 s on 16 vCPUs (AMD EPYC).", "r²SCAN single point with density of states (12 atoms, 135 k-points, 1,080-point k-mesh for the density of states): 10 s on 16 vCPUs (AMD EPYC).", "r²SCAN+SOC single point with density of states (12 atoms, 135 k-points, 1,080-point k-mesh for the density of states): 45 s on 16 vCPUs (AMD EPYC).", "Together these used 86 vCPU-minutes."]}}